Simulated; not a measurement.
{"formula": "CuAl3P2Se2", "space_group": "P-4m2", "property": "point defect", "of": {"defect": "interstitial H"}, "method": {"name": "HSE06 supercell at one k-point, with the atoms held where r²SCAN left them after a search in PBEsol, and corrected for its size", "program": "VASP 6.6.1, with our DFT code for the band gap and the permittivities, and pydefect 0.10.1 for the correction", "known_error": "Hydrogen's levels were 0.09 eV from measured ones on average in eight semiconductors."}, "notes": ["Charges from +1 to −1 were calculated, in a supercell of 64 atoms whose images lie 11.0 Å apart. There, at one mean-value k-point, away from Γ, VASP relaxed twelve defect structures with PBEsol, and then, with r²SCAN, the best at each charge that the defect held. A relaxation stops, often at its first step in the second functional, once it is predicted to gain under 4 meV more in the first or 8 meV in the second, and that gain is counted. One that runs out of steps may have up to 50 meV left. The size correction (after Kumagai and Oba) uses a static permittivity of 9.1 to 9.2 by axis.", "Only its likeliest places were calculated, so a lower one may have been missed. Only the nearest neighbours are listed, so longer bonds may be left out.", "The remaining notes are on the crystal's structure and ground state.", "r²SCAN puts Cu's and Ag's filled d levels too high, so such a compound's gap is typically 0.6 to 1.1 eV too narrow, and can close."], "structure": {"cell": {"a": 3.891, "c": 11.126}, "sites": [["Cu", "1a", 0, 0, 0], ["Al", "1d", 0, 0, 0.5], ["Al", "2f", 0.5, 0.5, 0.2558], ["P", "2g", 0, 0.5, 0.3773], ["Se", "2g", 0, 0.5, 0.8731]], "relaxed_in": "r²SCAN", "starting_structure": "a calculated one, made by putting other elements into a structure from the Materials Project or the Crystallography Open Database and relaxing it with the learned potential PET-OMat"}, "values": {"host_band_gap_eV": 1.91, "stable_charges": [1, -1], "transition_levels": [{"charges": "+1/-1", "above_valence_band_eV": 0.75, "below_conduction_band_eV": 1.15}]}, "ground_state": {"method": "r²SCAN", "program": "our DFT code", "energy_above_hull_meV_per_atom": 6, "magnetic_order": "none"}, "notes_on_the_results": {"notes": ["VASP then ran HSE06 on two of the defect's structures and on the perfect cell, with the atoms held. Those are the states that were stable in r²SCAN or might become so, and the hybrid hasn't tested any other charge. The valence-band top is the perfect cell's highest level, moved by r²SCAN's step from its k-point to the true top, and the gap of 1.9 eV is HSE06's by our DFT code.", "As the Fermi level rises through the gap, the defect's charge goes from +1 to −1. (+1/−1) lies 0.75 eV above the valence-band top and 1.15 eV below the conduction-band bottom. It takes more than one electron at once (negative U), and there the charge 0 lies 0.57 eV higher by a hydrogen-like estimate.", "Counting from the valence-band top, the study from r²SCAN's energies, in the same gap, has (+1/−1) at 0.79 eV.", "At a charge of +1, it has 1 Se at 1.55 Å and 1 Cu at 1.78 Å. At a charge of −1, it has 2 Al at 1.85 Å."]}, "run_times": {"this_property": ["Our DFT code, r²SCAN single point (8 atoms, 50 k-points): 7 s on 4 vCPUs (AMD EPYC).", "Our DFT code, HSE06 single point with band energies (8 atoms, 147 k-points, bands at 3 k-points): 71 s on 16 vCPUs (AMD EPYC).", "Our DFT code, r²SCAN single point with band energies (8 atoms, 128 k-points, bands at 4 k-points): 8 s on 4 vCPUs (AMD EPYC).", "Our DFT code, r²SCAN DFPT Γ-point phonons, permittivity and Born charges with their ground state (8 atoms, 128 k-points, further k-points of its own for the field's response): 35 s on 16 vCPUs (AMD EPYC).", "pydefect, finite-size charge corrections, 14 runs: 1 to 3 s each on 4 vCPUs, summing to 33 s.", "Its runs, timed or not, include those on the perfect crystal, and the semilocal search for the defect's structures."]}}